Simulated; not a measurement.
{"formula": "Na5InCl8", "space_group": "Cmmm", "property": "spin–orbit splittings at the band edges", "method": {"name": "r²SCAN with spin–orbit coupling", "program": "dft", "known_error": "In our tests on 11 semiconductors with no atom heavier than tellurium, r²SCAN's split-off energies were typically 5% under the measured ones (in Carrier and Wei, arXiv:cond-mat/0403409), while its gaps are usually too narrow, and its spin splittings have had only one test against measurement (Sakano et al., arXiv:1205.3005)."}, "notes": ["The bands, and so the gap, were made self-consistent with spin–orbit coupling, with no atom moved.", "The crystal has an inversion, which with time reversal keeps every level twofold, so no band's spins are split.", "Coordinates of k are in the reciprocal axes of the conventional cell.", "The remaining notes are on the crystal's structure and ground state.", "The gap of a halide in r²SCAN+rVV10 is typically 25 to 35% too narrow, by our tests."], "values": {"r²SCAN_gap_without_the_coupling_eV": 4.37, "r²SCAN_gap_with_the_coupling_eV": 4.36, "valence_top_at": "zone-boundary point k = (0, 0, 0.5)", "conduction_bottom_at": "Γ", "valence_spin_splitting_meV": 0, "valence_spin_splitting_coefficient_α_eV_Å": 0, "conduction_spin_splitting_meV": 0, "conduction_spin_splitting_coefficient_α_eV_Å": 0}, "structure": {"cell": {"a": 7.794, "b": 11.107, "c": 7.891}, "sites": [["Na", "2a", 0, 0, 0], ["Na", "8m", 0.25, 0.25, 0.2402], ["In", "2d", 0, 0, 0.5], ["Cl", "4i", 0, 0.2452, 0], ["Cl", "4j", 0, 0.2312, 0.5], ["Cl", "8o", 0.2291, 0, 0.2743]], "relaxed_in": "r²SCAN+rVV10", "starting_structure": "a calculated one, made by putting other elements into a structure from the Materials Project or the Crystallography Open Database and relaxing it with the learned potential PET-OMat"}, "ground_state": {"method": "r²SCAN+rVV10", "program": "dft", "energy_above_hull_meV_per_atom": 3, "magnetic_order": "none"}, "notes_on_the_results": {"notes": ["Without the coupling, neither edge is a threefold level that lies clear of the other bands, so no split-off energy is given."]}, "run_times": {"this_property": ["r²SCAN single point, 2 runs (14 atoms): 10 s (36 k-points) and 20 s (128 k-points) on 4 vCPUs (Intel Xeon).", "r²SCAN single point with band energies (14 atoms, 36 k-points, bands at 52 k-points): 6 s on 16 vCPUs (AMD EPYC).", "r²SCAN single point with band energies (14 atoms, 36 k-points, bands at 16 k-points): 11 s on 4 vCPUs (Intel Xeon).", "r²SCAN+SOC single point with band energies (14 atoms, 36 k-points, with a search for the band edges over many further k-points): 18 s on 16 vCPUs (Intel Xeon).", "Together these used 9.1 vCPU-minutes."]}}